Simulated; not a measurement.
{"formula": "Rh3PtGa2", "space_group": "Pmc2_1", "property": "orbital make-up of the electronic states", "method": {"name": "r²SCAN, with Löwdin's projections of the states", "program": "our DFT code", "known_error": "In our tests on 61 crystals, our DFT code and VASP agreed within 0.05 eV on a centre and 1 point on a share nine times in ten, but another choice of orbitals often changes a share by 10 to 60% of itself, and typically moves a centre by 0.1 eV, or by 0.3 for an early metal's d and 0.7 for a metal's p."}, "notes": ["Our DFT code projects the states on free atoms' orbitals, made orthogonal by Löwdin's method, and our own script averages over energy, so counts and shares are approximate.", "A shell's centre is the mean energy of the middle 80% of its filled states, over all its element's atoms, and its marks are the means around their 10% and 90% points. Its count includes its share of the bonds, so a formally empty shell has one too.", "Energies are from the Fermi level, and states are counted down to −12 eV, or −17 for Ga 4s and Ga 4p. A shell may have gaps between its marks, so its centre is a mean and needn't be a level. Weight in a distant band can pull a mark far out, and the centre too.", "Densities of states are of both spins, and are converged to about 5%, except beside narrow peaks and in dips. Those at the Fermi level are averaged over about 0.1 eV, so beside a steep edge they take in its tail.", "The rest of the states lies in shells that aren't named, such as most elements' outer s, or in no orbital, as between the atoms. Most metals' empty p shells aren't projected on, so their neighbours' counts and shares take in part of that weight.", "These states are calculated without spin–orbit coupling, which would split Pt 5d."], "values": {"filled_shells": {"Rh 4d": {"electrons_per_atom": 8.3, "centre_eV": -2.48, "lower_mark_eV": -4.9, "upper_mark_eV": -0.7}, "Pt 5d": {"electrons_per_atom": 8.9, "centre_eV": -3.59, "lower_mark_eV": -5.9, "upper_mark_eV": -1.1}, "Ga 4s": {"electrons_per_atom": 1.1, "centre_eV": -7.41, "lower_mark_eV": -9.3, "upper_mark_eV": -2.6}, "Ga 4p": {"electrons_per_atom": 2.1, "centre_eV": -4.11, "lower_mark_eV": -7.1, "upper_mark_eV": -1.4}}, "states_at_the_fermi_level_per_eV_per_atom": 0.64, "mean_states_per_eV_per_atom_in_ranges_from_the_fermi_level": {"−1.5 to 0 eV": 1.1, "−0.3 to 0 eV": 0.64, "0 to 0.3 eV": 0.71, "0 to 1.5 eV": 0.44}, "shares_at_the_fermi_level_percent": {"Rh 4d": 72, "Pt 5d": 14, "Ga 4p": 8, "Ga 4s": 2, "the rest": 4}, "states_at_the_fermi_level_per_eV_per_atom_of_its_element": {"Rh 4d": 0.91, "Pt 5d": 0.55, "Ga 4s": 0.036, "Ga 4p": 0.15}}, "structure": {"cell": {"a": 4.098, "b": 7.716, "c": 5.316}, "sites": [["Rh", "2a", 0, 0.0289, 0], ["Rh", "2a", 0, 0.3186, 0.3642], ["Rh", "2b", 0.5, 0.1807, 0.705], ["Pt", "2b", 0.5, 0.4687, 0.0712], ["Ga", "2a", 0, 0.344, 0.844], ["Ga", "2b", 0.5, 0.1451, 0.2299]], "relaxed_in": "r²SCAN", "starting_structure": "a calculated one from the Alexandria database"}, "ground_state": {"method": "r²SCAN", "program": "our DFT code", "energy_above_hull_meV_per_atom": 0, "magnetic_order": "none"}, "notes_on_the_results": {"notes": ["Within 1.5 eV of the Fermi level the density of states, per eV and atom and averaged over about 0.1 eV, is highest (1.40) at −0.90 eV. Within 1.5 eV of the Fermi level it is lowest (0.24) at the upper end of that range."]}, "run_times": {"this_property": ["Our DFT code, r²SCAN single point with density of states (12 atoms, 315 k-points, 1,872-point k-mesh for the density of states): 68 s on 16 vCPUs (AMD EPYC)."]}}